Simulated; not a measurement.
{"property": "core-level binding energies and their shifts (XPS)", "surface": "Ru(0001), with a quarter layer of O in hcp hollows (2×2)", "species": "Cl (chlorine atom), adsorbed whole. It is bonded to 3 Ru of the surface, in a hollow with no atom of the next layer beneath it.", "structure_from": "r²SCAN+rVV10 in our DFT code relaxed it, after a search with a learned potential. It's the lowest structure found in which the adsorbate stays whole, and its reactions, which may lead lower, weren't searched for. In that functional it lies at -3.59 eV from the clean slab and the free adsorbate.", "series": ["Core levels after adsorption of single atoms on Ru(0001), with a quarter layer of O in hcp hollows (2×2), changing the element", "Core levels after adsorption of Cl on metals with adsorbed O, changing the metal, with its usual cover of O", "Core levels after adsorption of Cl on the metals, nitrides and oxides that meet in selective deposition, changing the surface", "Core levels after adsorption of Cl on Ru(0001), changing how the surface is ended"], "slab": "The slab was cut from the bulk crystal, with 4 atomic layers. The lowest 2 are held at the bulk's places. Here its cell has 64 Ru, 4 O and Cl in all, on 1.01 nm², which makes 0.99 of the added species per nm².", "definition": "A binding energy is the energy that takes one electron out of that atom's core shell, with the other electrons relaxed and the nuclei held, as in the main line of an X-ray photoelectron spectrum (XPS). It counts from the Fermi level. For a shift from a gas, the clean face's work function is added. A shift is this line less the other, so that a positive one is a higher binding energy. Its initial-state part is the change in the depth of the shell's Kohn–Sham level without a hole, and its final-state part is the rest, which is negative where the hole is better screened. Satellites, multiplets and vibrations are left out.", "method": "Plane-wave PAW DFT in VASP 6.6.1, in r²SCAN, RPBE and PBEsol, all on that one structure, with a cutoff of 450 eV, real-space projectors, Gaussian smearing of 0.15 eV, a shifted 3×3 mesh, and the Coulomb kernel cut off across the vacuum. The PAW files are Ru, O and Cl_GW. Each energy is the difference of two self-consistent total energies, with and without the hole (ΔSCF). The hole is spherical and has no spin, and the rest of the core is frozen. The runs have no spin. The electron goes to the Fermi level. Our own classical correction, for a charge and its mirror image with the calculated dipole, takes out the repulsion of the hole's periodic images. Charges are Bader's, from critic2, and count the hole's own. They're only a rough guide to a shift, since a hole makes its atom's basin swell, and the border between two atoms of one element moves easily. So a species' gain of Bader electrons overstates what the hole draws from the slab, most of all where its atom is bonded to the surface. A bond here is a distance within about 0.4 Å of the sum of two covalent radii.", "scale": "The calculation gives only differences, so each functional is made to match one measured line of each element, which no shift depends on: Cl 2p3/2 at 207.39 eV in HCl gas (as given by Beach, 1985); Ru 3d5/2 at 280 eV from the Fermi level in ruthenium (as given by the X-Ray Data Booklet).", "known_errors": "Our lab check was on faces of metals, clean and with atoms or small molecules. r²SCAN missed 19 measured shifts of the substrate's own top atoms by 0.07 eV on average, or 20% of their mean size (RPBE by 0.06 eV and PBEsol by 0.06 eV), and by 0.1 at most, and had the right sign in 15 of the 15 of 0.2 eV or more. It missed 34 binding energies by 0.20 eV on average, or 0.05% (RPBE by 0.26 eV and PBEsol by 0.27 eV), and by 0.7 at most. In a change of those from one species or surface to another it missed by 0.29 eV, or 23% of the changes' mean size. That met our own marks. On the molecules by which we chose the PAW files, r²SCAN's shifts differed on average from those of all-electron PySCF, whose whole core relaxes, by 0.09 eV for Cl (3%; 7 molecules; 0.03 eV in the final-state part alone) and 0.34 eV for Ru (5%; 3 molecules; 0.07 eV in the final-state part alone). In tests on Al, Cu or Ru, a line moved by 0.02 eV on average and 0.07 at most with the holes twice as far apart, at the same coverage (6 holes, in PBEsol); by 0.01 eV on average and 0.02 at most with a finer k-mesh (6 holes, in PBEsol); by 0.04 eV on average and 0.14 at most with a cutoff of 600 eV and exact projectors (6 holes, in r²SCAN). At the top of a tall species the holes' distance moved one by 0.11 eV. No thicker slab of a metal was tested. No shift of a surface species from a free molecule was checked against measurements, and such a one also has the error of the face's vacuum level. The lines are for this coverage, and include the field of the species in the other cells. In three PBEsol tests outside metals, a quarter of the coverage moved a line by 0.14 to 0.37 eV, or 14 to 27% of the species' change to the vacuum level. A line also depends on its structure: bonds 0.02 Å shorter moved one molecule's Hf 4f by 0.22 eV.", "substrate": {"about": "Its own lines are of a hole in a supercell of 96 atoms of the bulk crystal, at the slab's calculated lattice. The scales' crystals have lattices of their own, so even a pure metal's line can differ a little from the one that sets its scale.", "binding_energy_eV": {"Ru 3d5/2": {"r²SCAN": 279.99, "RPBE": 280.0, "PBEsol": 279.99}}, "clean_face's_work_function_eV": {"r²SCAN": 5.21, "RPBE": 5.02, "PBEsol": 5.3}, "work_function_with_the_species_in_r²SCAN_eV": 5.16}, "lines": [{"line": "Cl 2p3/2", "atom": "Cl1", "which_is": "Cl, bonded to 3 Ru of the surface", "atoms_like_it_with_itself": 1, "bond_lengths_ang": {"surface Ru": [2.48, 2.48, 2.48]}, "height_over_the_clean_face's_outermost_heavy_atom_ang": 0.8, "binding_energy_eV": {"r²SCAN": 198.69, "RPBE": 198.77, "PBEsol": 198.81}, "shifts": [{"from": "free HCl's Cl bonded to H", "eV": {"r²SCAN": -3.49, "RPBE": -3.6, "PBEsol": -3.27}, "initial-state_part_in_r²SCAN_eV": 1.08, "final-state_part_in_r²SCAN_eV": -4.57}], "in_r²SCAN": {"bader_charge_without_and_with_the_hole_e": [-0.41, 0.01], "species'_gain_of_bader_electrons_with_the_hole": 0.58, "correction_for_the_hole's_images_already_included_eV": -0.01}}, {"line": "Ru 3d5/2", "atom": "Ru2", "which_is": "surface Ru bonded to O and 9 Ru, and to Cl of the species", "atoms_like_it_with_itself": 3, "bond_lengths_ang": {"O": [2.01], "Ru": "2.59 to 2.83", "species Cl": [2.48]}, "height_over_the_clean_face's_outermost_heavy_atom_ang": -1.1, "binding_energy_eV": {"r²SCAN": 280.22, "RPBE": 280.2, "PBEsol": 280.21}, "shifts": [{"from": "the substrate's own line", "eV": {"r²SCAN": 0.22, "RPBE": 0.2, "PBEsol": 0.21}, "initial-state_part_in_r²SCAN_eV": 0.27, "final-state_part_in_r²SCAN_eV": -0.05}], "in_r²SCAN": {"bader_charge_without_and_with_the_hole_e": [0.33, 0.01], "correction_for_the_hole's_images_already_included_eV": 0.0}}], "agreement_of_the_functionals": {"shifts_whose_sign_they_agree_on": 2, "shifts_whose_sign_they_disagree_on": 0, "their_mean_span": "0.17 eV, or 9% of the shifts' mean size"}, "clean_face's_top_atoms'_binding_energies_in_r²SCAN_eV": ["Ru bonded to O and 9 Ru, 1.1 Å deep: 280.10", "Ru bonded to 9 Ru, 1.2 Å deep: 279.49", "Ru bonded to 12 Ru, 3.2 Å deep: 280.20"], "structure": {"about": "In Å, with z along the outward normal. The atoms with lines are numbered, and the rest of the species and the slab's nearest atoms follow.", "cell_ang": [[10.788, 0.0, 0.0], [-5.394, 9.343, 0.0], [0.0, 0.0, 19.0]], "atoms": ["Cl1 0.00 0.00 0.00", "Ru2 -0.01 -1.50 -1.97", "O 0.00 -3.18 -0.86", "Ru -1.31 0.75 -1.97", "Ru 1.30 0.76 -1.97", "Ru -1.33 -0.77 -4.07", "Ru 1.32 -0.76 -4.07", "Ru 0.00 -3.11 -4.11", "Ru 2.71 -1.57 -2.08", "Ru -2.73 -1.57 -2.08", "Ru 1.43 -3.94 -1.99", "Ru -1.44 -3.94 -1.99", "O -2.76 1.59 -0.86", "O 2.76 1.59 -0.86"]}, "run_times": ["the ground state of a slab in VASP, in PBEsol and then RPBE and then r²SCAN (69 atoms): 1,255 s on 16 vCPUs (Intel Xeon).", "a core hole of a slab in VASP, in PBEsol and then RPBE and then r²SCAN, 2 runs (69 atoms): 1,095 to 2,735 s each on 16 vCPUs (AMD EPYC)."]}